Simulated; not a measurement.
{"step": "SiH2N(C(CH3)(NCH3))(CH3)* → SiHN(C(CH3)(NCH3))(CH3)* + H*", "face": "NiSi(111)", "about": "Part of a network of reactions for the thermal atomic layer deposition of NiSi on itself. The slab was cut from the crystal at rev-vdW-DF2's lattice (a = 5.156, b = 3.364, c = 5.600 Å), and is 8.2 Å thick, with its lowest 57% of atoms held and Ni and Si outermost. In rev-vdW-DF2 it had the lowest surface energy, by only 1 to 3%, of 39 endings of 9 low-index faces that aren't polar, each in its smallest cell, at chemical potentials midway between those of the film's equilibria with its two neighbouring solids. In rev-vdW-DF2's tests of this slab with Cl, CO and an adatom, a finer k-mesh than the energies' moved an energy of adsorption by up to 0.01 eV (0.8%), a wider cell (where the site was the same) by 0.009 eV (0.7%), and more held layers by 0.03 eV (2.3%), where the percentages are of those energies' mean size.", "method": "Plane-wave PAW DFT in our DFT code. rev-vdW-DF2 made the structures and vibrations, from starts that learned potentials proposed, and r²SCAN+rVV10, optB88-vdW and RPBE are single points on those structures. optB88-vdW is close kin to rev-vdW-DF2, so their agreement shows little, and RPBE has no dispersion, so it binds large fragments too weakly. A star marks what is adsorbed. Each fragment is alone in its cell on a clean face, where a film that grows is crowded and rough. Energies are electronic, with no zero-point energy unless they say so. The slab is Ni42Si48, with its lowest 51 atoms held, in a cell of 1.16 nm² by 27.5 Å, with a dipole correction. Its k-mesh is 2×2 shifted for structures and 3×3 shifted for energies, which are extrapolated from a Gaussian smearing of 0.2 eV. Each energy had a search for lower electronic states. rev-vdW-DF2's also tested for a magnet, and the other methods have spin only where it found one. Wavenumbers are with the slab held still, so by the reduced mass the stretch of a bond to one of its atoms is too low, by up to about half where that atom is much the lighter. Reactants and products are each at their lowest found, and apart, from runs that aren't among those timed here. Atoms count as bonded within 1.22 times the sum of their covalent radii plus 0.1 Å, and hollows of different stacking aren't told apart.", "search": "The learned potential PET-MAD began 18 scans and 40 guesses with the bonds half made, and refined the lowest, which it also tried at 24 other places. Another learned potential climbed from 32 copies of the lowest tops. DFT tried 3 of the lowest paths, and a lower one may exist. Moves between sites and conformers are taken to be faster than the step. One calculator jumped between all these structures, which is the likely cause of any warning on its trajectory's energy.", "known_errors": ["Against 15 barriers of small molecules on Ru, Rh, Ir and NiAl, derived from measurements (three are those of functionals that match molecular beams, one of them RPBE), the mean absolute error was 0.41 eV (46% of the mean size) in rev-vdW-DF2, 0.50 (55%) in r²SCAN+rVV10, 0.35 (39%) in optB88-vdW and 0.16 (18%) in RPBE. On average rev-vdW-DF2 put the 7 from the gas 0.56 eV (77%) too low, the 5 splittings on the surface 0.29 eV (31%) too low and the 3 recombinations 0.28 eV (22%) too high. In rev-vdW-DF2, 29 differences between them of over 0.2 eV (0.87 on average) were 58% off, and 86% had the right sign. So rev-vdW-DF2 missed our pass mark (0.2 eV and 25%, with differences under 50% off and 85% right in sign). RPBE met it. Trends between faces are barely tested. No measured case had a halogen, a precursor or a large ligand, or was on Mo or a silicide.", "A random 162 steps were searched again on PET-MAD alone, about three times as hard and from another seed. In rev-vdW-DF2 its top was over 0.1 eV lower (about 14% of a typical barrier) in 24, and that much higher in 11. Only 10 of the lower ones were converged saddles that lead to the products, and those were at most 0.5 eV lower.", "As a test of the program alone, VASP made r²SCAN+rVV10 single points on the same structures for 1099 steps of smaller fragments without spin. Its barriers differed from our DFT code's by a mean 0.004 eV (0.6% of their mean size), and by at most 0.03."], "outcome": "The top is a saddle that was converged on DFT's forces, with a negative curvature along its mode. DFT relaxations from its two sides gave the structures before and after it. Those could stop at 0.05 eV/Å, so either may be a shelf and no true minimum.", "top_above_the_reactants_eV": {"rev-vdW-DF2": 0.78, "r²SCAN+rVV10": 0.74, "optB88-vdW": 0.81, "RPBE": 0.5, "range": "0.31 eV, 44% of their mean size (0.07 eV without RPBE)"}, "reaction_energy_eV": {"rev-vdW-DF2": -0.27, "r²SCAN+rVV10": -0.41, "optB88-vdW": -0.23, "RPBE": -0.35, "range": "0.18 eV, 57% of their mean size (0.18 eV without RPBE)", "signs": "agree"}, "rates": {"about": "By transition-state theory, at kT/h over the highest in free energy of the top and the two sides, with no tunnelling, diffusion or count of equivalent paths. Where two fragments meet, a constant is per site, and is to be multiplied by both coverages. The adsorbate's atoms vibrate harmonically on a rigid slab, with imaginary modes and those under 50 cm⁻¹ raised to that, which understates the entropy of what is loosely bound.", "°C": [200, 300, 400], "forward": {"rev-vdW-DF2_zero_point_change_to_the_top_eV": -0.06, "rev-vdW-DF2_prefactor_over_the_top_at_300_°C_per_s": "1.2e+14", "log10_rate_constant_per_s": {"rev-vdW-DF2": [6.3, 7.7, 8.7], "r²SCAN+rVV10": [6.7, 8.1, 9.0], "optB88-vdW": [5.9, 7.4, 8.5], "RPBE": [9.3, 10.2, 10.8], "range": [3.4, 2.8, 2.3], "range_without_RPBE": [0.8, 0.7, 0.5]}}, "backward": {"rev-vdW-DF2_zero_point_change_to_the_top_eV": -0.03, "rev-vdW-DF2_prefactor_over_the_top_at_300_°C_per_s": "1.7e+14", "log10_rate_constant_per_s": {"rev-vdW-DF2": [3.2, 5.2, 6.6], "r²SCAN+rVV10": [2.2, 4.3, 5.9], "optB88-vdW": [3.3, 5.3, 6.7], "RPBE": [5.4, 7.0, 8.2], "range": [3.2, 2.7, 2.3], "range_without_RPBE": [1.1, 1.0, 0.8]}}}, "in_rev-vdW-DF2": {"apart": {"SiH2N(C(CH3)(NCH3))(CH3)*": "N to 1 Si (×2); C to 1 Si; Si to 1 Ni and 1 Si", "SiHN(C(CH3)(NCH3))(CH3)*": "N to 1 Si (×2); C to 1 Si; Si to 1 Ni and 1 Si", "H*": "H to 1 Si"}, "along_the_path": {"before": {"eV_against_the_top_on_the_structures_mesh": -0.2, "parting_Si16–H18_Å": 1.63, "bonded": "N to 1 Si; Si to 1 Ni and 1 Si; H to 1 Ni"}, "top": {"eV_against_the_top_on_the_structures_mesh": 0.0, "parting_Si16–H18_Å": 2.15, "bonded": "N to 1 Si; Si to 1 Ni and 1 Si; H to 1 Ni"}, "after": {"eV_against_the_top_on_the_structures_mesh": -0.08, "parting_Si16–H18_Å": 2.62, "bonded": "N to 1 Si; Si to 1 Ni and 1 Si; H to 1 Ni and 1 Si"}}, "at_the_top": {"bonds_to_the_slab_Å": {"N5–Si(s)": [1.86], "Si16–Ni(s)": [2.23], "Si16–Si(s)": [2.32], "H18–Ni(s)": [1.51]}, "own_bonds_Å": {"C1–N5": 1.48, "N5–C6": 1.35, "C6–C7": 1.5, "C6–N11": 1.33, "N11–C12": 1.47, "N11–Si16": 1.86, "Si16–H17": 1.51}, "bader_charge_e": -0.33, "bader_charges_e": {"C1": 0.3, "N5": -1.37, "C6": 1.02, "C7": 0.01, "N11": -1.4, "C12": 0.3, "Si16": 1.35}, "work_function_eV": {"clean": 4.92, "with_it": 3.45}, "d_band_centre_of_the_bonded_atoms_when_clean_eV": -2.02, "largest_move_of_a_slab_atom_Å": 0.32, "wavenumbers_cm-1": "449i 61 82 93 114 130 159 211 222 227 245 282 290 322 362 382 395 457 513 547 594 657 806 832 963 995 1023 1084 1090 1107 1120 1151 1344 1352 1385 1404 1409 1427 1432 1440 1442 1453 1515 1803 2060 2907 2921 2944 2975 2988 3012 3012 3015 3068", "structure_Å": "C1 0.00 0.00 2.61; H2 1.00 0.44 2.46; H3 0.03 -1.04 2.25; H4 -0.24 -0.01 3.68; N5 -1.05 0.71 1.86; C6 -1.61 1.78 2.47; C7 -0.84 2.57 3.48; H8 0.23 2.35 3.41; H9 -0.98 3.64 3.30; H10 -1.18 2.36 4.51; N11 -2.86 2.13 2.18; C12 -3.44 3.34 2.78; H13 -4.49 3.43 2.47; H14 -2.91 4.24 2.42; H15 -3.39 3.29 3.88; Si16 -4.13 0.99 1.43; H17 -4.64 0.45 2.74; H18 -6.23 1.42 1.26; Si(s) -0.85 0.58 0.01; Si(s) -3.96 -0.63 -0.21; Ni(s) -5.60 1.67 -0.09"}}, "doubts": ["Some of these results are doubtful; see the notes after them."], "notes_on_the_results": {"doubts": ["SiHN(C(CH3)(NCH3))(CH3)* moves an atom of the slab by 1.09 Å, so it doesn't simply lie on the face as that was cut."]}, "run_times": ["a search for a fragment's poses with the learned potential PET-MAD (108 atoms): 1,100 s on 16 vCPUs (Intel Xeon).", "a search for a step's saddles with the learned potential PET-MAD (108 atoms): 841 s on 16 vCPUs (AMD EPYC).", "rev-vdW-DF2 search for a saddle and its ends in our DFT code, with the learned potential PET-MAD choosing the steps (108 atoms): 649 s on 16 vCPUs (AMD EPYC).", "rev-vdW-DF2 relaxation of a slab in our DFT code (90 atoms): 40 s on 16 vCPUs (AMD EPYC).", "rev-vdW-DF2 single point on a slab in our DFT code, with a search for lower electronic states, 3 runs (90 to 108 atoms): 25 to 565 s each on 16 vCPUs (AMD EPYC, Intel Xeon).", "r²SCAN+rVV10 single point on a slab in our DFT code, with a search for lower electronic states, 2 runs (90 to 108 atoms): 171 to 182 s each on 16 vCPUs (AMD EPYC).", "optB88-vdW single point on a slab in our DFT code, with a search for lower electronic states, 2 runs (90 to 108 atoms): 38 to 125 s each on 16 vCPUs (AMD EPYC, Intel Xeon).", "RPBE single point on a slab in our DFT code, with a search for lower electronic states, 2 runs (90 to 108 atoms): 40 to 68 s each on 16 vCPUs (AMD EPYC).", "searches for saddles and their ends with a learned potential, and not DFT (108 atoms): 35 s on one shared H100.", "rev-vdW-DF2 force constants of an adsorbate by finite differences in our DFT code, 3 runs (108 atoms): 661 to 1,042 s each on 16 vCPUs (AMD EPYC)."]}